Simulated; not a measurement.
{"formula": "BaTe2", "space_group": "C2/m", "property": "refractive index and optical absorption", "method": {"name": "r²SCAN+rVV10 by independent particles, moved to HSE06's gap, without excitons, local fields, phonons or spin–orbit coupling", "program": "dft", "known_error": "In our tests on 54 crystals with direct gaps over 1.2 eV, it missed the refractive index measured below the gap by 3% on average, while Abbe numbers were about a quarter too high, and absorption near the edge was often only half the measured."}, "notes": ["Coordinates of k are in the reciprocal axes of the conventional cell."], "caution": "Some of these results are doubtful; see the notes after them.", "values": {"refractive_index_at_long_wavelengths": 2.97, "electronic_permittivity": 9.09, "refractive_index_at_589_nm": 3.16, "refractive_index_at_589_nm_by_polarisation": {"perpendicular to the ab plane": 2.58, "along b": 2.62, "along a": 4.28}, "birefringence_at_long_wavelengths": 1.294, "birefringence_at_589_nm": 1.694, "abbe_number": null, "onset_of_direct_absorption_at_1_per_μm_eV": 0.77, "onset_above_band_gap_eV": 0.13, "onset_of_direct_absorption_at_10_per_μm_eV": 1.89, "direct_absorption_at_589_nm_per_μm": 14, "efficiency_of_an_ideal_solar_cell_0.5_μm_thick_by_direct_absorption_percent": 19.0}, "structure": {"cell": {"a": 11.308, "b": 4.654, "c": 4.674, "beta": 102.36}, "sites": [["Ba", "2a", 0, 0, 0], ["Te", "4i", 0.3723, 0, 0.4537]], "relaxed_in": "r²SCAN+rVV10", "starting_structure": "a calculated one from the Alexandria database"}, "ground_state": {"method": "r²SCAN+rVV10", "program": "dft", "energy_above_hull_meV_per_atom": 85, "magnetic_order": "none"}, "notes_on_the_results": {"notes": ["Every transition is moved up by 0.40 eV, which makes the least direct gap 0.73 eV, as in HSE06. The band gap in HSE06 is 0.64 eV, and without phonons nothing is absorbed between the two.", "The transition across r²SCAN+rVV10's least direct gap, at the zone-boundary point k = (1, 0, −0.5), is weak: its Kane energy 2|p|²/m is 0.35 eV, as a mean over polarisations. The first transition at that point whose mean Kane energy is 1 eV or more lies 1.83 eV higher.", "Some polarisation reaches 1 per μm at 0.73 eV, and at 1.86 eV all of them do, a spread of 1.13 eV. The first polarisation lies along b and the last perpendicular to the ab plane, 90° apart.", "Up to 8 eV, the mean ε₂, smoothed by 0.1 eV, has peaks of 2.4 at 1.1 eV, 8.1 at 2.6 eV, 7.7 at 5.2 eV and 7.0 at 6.1 eV.", "Light of 589 nm lies above the direct gap, so the index there is the real part of a complex one, which we haven't tested and which can change fast with the wavelength. The mean index doesn't rise from 656 nm to 486, where it is 3.33 and 3.18, so it has no Abbe number.", "The mean indices, the absorption, its onsets and the efficiency are from n and k averaged over the three principal polarisations, whose permittivities are the eigenvalues of the complex tensor. The electronic permittivity is the mean of those eigenvalues in the static limit, and so needn't be the mean index squared. At 589 nm the three polarisations have indices of 2.58, 2.62 and 4.28, and coefficients 4πk/λ of 1.9, 3.6 and 37 per μm. The onsets that are given for single polarisations are for linear ones, which needn't be these. Where the polarisations differ much, a real film or powder can be far from their mean, depending on its grains' size and orientation.", "Sunlight (AM1.5G) offers 61.1 mA/cm² above the band gap of 0.64 eV, of which a film 500 nm thick on a mirror, with no reflection at its front, absorbs 55.8 by direct transitions. With only the radiative loss of a perfect absorber with that gap, a film's efficiency would be 19.0%. That is as uncertain as the absorption near the edge.", "The shift exceeds the gap that it corrects, so the strength of the absorption near the edge is uncertain. Local fields would lower the index and the absorption most for light polarised perpendicular to its layers. In our tests on four layered semiconductors, that index less the one within the layers was 0.2 to 0.6 too high, so a large birefringence may be half the real one, and a small one many times too small or of the wrong sign. If p, d or f levels of Te form a band edge, spin–orbit coupling mixes them, which can brighten a weak or forbidden transition, though not one that parity forbids, and can shrink the spread between polarisations.", "The onsets share the error of HSE06's gap. In our tests on 27 semiconductors to which it gave under 1 eV, HSE06 missed the measured gap by 0.2 eV on average.", "The remaining notes are on the crystal's structure and ground state.", "The crystal lies 85 meV per atom above another structure of this formula, one from the Materials Project in space group I4/mcm.", "In r²SCAN+rVV10, a gap as narrow as this crystal's is often half the real one, or less."]}, "run_times": {"this_property": ["HSE06 single point with band energies, 2 runs (3 atoms, 120 k-points): 10 s (bands at 5 k-points) and 11 s (bands at 3 k-points) on 16 vCPUs.", "r²SCAN+rVV10 single point with independent-particle optics (3 atoms, 280 k-points, 140-point k-mesh for the optics, 47 bands, k·p interpolation between the k-points): 33 s on 4 vCPUs (Intel Xeon).", "r²SCAN+rVV10 single point with independent-particle optics (3 atoms, 280 k-points, 1 k-point for the optics, 10 empty bands): 16 s on 4 vCPUs (Intel Xeon).", "Together these used 8.9 vCPU-minutes."]}}